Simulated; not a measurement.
{"formula": "Nb6WGa", "space_group": "Pm-3", "property": "optical response and colour of a metal", "method": {"name": "r²SCAN", "program": "dft", "known_error": "In our tests on 21 metals, its reflectance near 633 nm missed the measured one by 4 percentage points in the median, but by 19 to 28 in copper, TiN and AuAl₂, and in an earlier test by 38 in VN."}, "notes": ["The spectrum is that of independent particles, without local fields or spin–orbit coupling. The free electrons' damping isn't calculated, but taken as 0.1 eV. The transitions between bands are smeared by 0.1 eV, and their lifetimes, which would smooth peaks and dips, are left out.", "A reflectance is a flat surface's at normal incidence, and the colour is that of its mirror reflection in daylight. They and ε are means over polarisations. The film is free-standing and has that mean ε, and the sunlight is AM1.5G. The sphere is far smaller than the wavelength, and a value for a range is a mean over photon energy.", "The lowest plasmon is taken as the first energy at which ε₁ rises through zero with an ε₂ under 2, or under 5 if that zero is sharp. The strongest peak of energy loss can lie far higher. Over 8 eV ε₁ often grazes zero, so the plasmon can be many eV wide, and another zero could have counted. Its energy hasn't been tested against measurement."], "structure": {"cell": {"a": 5.186}, "sites": [["Nb", "6f", 0.2446, 0, 0.5], ["W", "1a", 0, 0, 0], ["Ga", "1b", 0.5, 0.5, 0.5]], "relaxed_in": "r²SCAN", "starting_structure": "a calculated one from the Alexandria database"}, "values": {"unscreened_plasma_energy_of_free_electrons_eV": 3.46, "lowest_plasmon_eV": 20.82, "interband_onset_eV": null, "reflectance_percent": {"450 nm": 62, "550 nm": 61, "633 nm": 64, "650 nm": 65}, "permittivity_at_633_nm": {"ε1": -6.9, "ε2": 28}, "interband_ε2": {"0.5 eV": 150, "0.75 eV": 98, "1 eV": 73, "1.25 eV": 54, "1.5 eV": 44, "2 eV": 28, "3 eV": 16, "5 eV": 12}, "plasmonic_quality_−ε1/ε2_at_633_nm": 0.24, "colour_CIELAB": {"L*": 83, "a*": 1, "b*": 0, "C*": 1}, "sunlight_absorbed_by_an_opaque_piece_percent": 32, "daylight_through_a_10_nm_film_percent": 15, "absorption_of_a_small_sphere_in_water_um2_per_um3": {"400 to 700 nm": 12, "700 to 1350 nm": 2.9}, "mean_interband_ε2_from_800_to_2500_nm": 77}, "ground_state": {"method": "r²SCAN", "program": "dft", "energy_above_hull_meV_per_atom": 9, "magnetic_order": "none"}, "notes_on_the_results": {"notes": ["The mean ε₁ first rises through zero at 0.31 eV, but with an ε₂ of 213 that is too damped to count as a plasmon. The lowest zero that is sharp, or has little loss, is the plasmon at 20.82 eV.", "The mean ε₂ of the transitions between bands is already over 1 at 0.3 eV, the lowest energy that is looked at, so no onset is given. A clear window, in which it stays under 1 just above the plasmon, is looked for only where the plasmon lies under 5 eV.", "The absorption of a small sphere of it in water has no strong, clear peak between 0.5 and 5 eV, but rises to 46 μm² per μm³ by 5 eV. The sphere's plasmon needs ε₁ near −3.5 and a small ε₂."]}, "run_times": {"this_property": ["r²SCAN single point with independent-particle optics (8 atoms, 432 k-points, 131 bands, k·p interpolation between the k-points): 52 s on 4 vCPUs (AMD EPYC)."]}}